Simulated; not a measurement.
{"formula": "ReB2", "space_group": "P6_3/mmc", "property": "relaxed structure and ground state", "method": {"name": "r²SCAN+D4", "program": "dft", "in_general": "The crystal is relaxed with density functional theory in a plane-wave PAW code, using r²SCAN+D4, with spin. That is r²SCAN, a meta-GGA functional, with the D4 correction for dispersion forces. DFT starts from a learned potential's guess (PET-MAD or PET-OMat) where that lies near the starting structure, and from the starting structure too where the guess goes far. A few collinear magnetic orders are tried wherever a moment survives, and the relaxation keeps the starting symmetry unless such an order lowers it. All this is at 0 K, for perfectly ordered crystals, without zero-point energy, spin–orbit coupling or a Hubbard U. D4 adds an attraction between pairs of atoms, whose strength goes by their elements, their numbers of neighbours and their estimated charges, and a term for triples. For many elements the pairs' strength can change abruptly with the number of neighbours, which put steps of up to 40 meV per atom in the energies of their measured crystals as we scaled the cells. Such steps turned up with Be, Na, Mg, K, Ca, Cr, Mn, Fe, Co, Ni, Rb, Sr, Tc, Ru, Pd, In, Sn, Cs, Ba, Eu, Re, Os, Tl and Pb, though seldom with some of them. Smaller ones, of up to about 7 meV per atom, also turned up with some of the other elements, most often Mo and W."}, "notes": ["The dispersion term of r²SCAN+D4 can change abruptly with an atom's number of neighbours. As we scaled measured crystals' cells, this put steps of up to 10 meV per atom in the energies of some with Re. We didn't check this crystal or its elements' references for such a step. One could make its cell and energy wrong."], "values": {"volume_Å3_per_atom": 9.01, "density_g_per_cm3": 12.76, "formation_energy_eV_per_atom": -0.474, "band_gap_eV": 0.0, "magnetic_order": "none"}, "structure": {"cell": {"a": 2.896, "c": 7.447}, "sites": [["Re", "2c", "1/3", "2/3", 0.25], ["B", "4f", "1/3", "2/3", 0.5481]], "relaxed_in": "r²SCAN+D4", "starting_structure": "a measured one from the Crystallography Open Database", "before_relaxation": {"space_group": "P6_3/mmc", "cell": {"a": 2.9, "c": 7.478}, "sites": [["Re", "2c", "1/3", "2/3", 0.25], ["B", "4f", "1/3", "2/3", 0.548]]}}, "measured": ["Measured at an unlisted temperature: a = 2.900 Å and c = 7.478 Å (Acta Crystallographica, 1962; COD 2310090). The relaxed volume is 0.7% smaller. In the measured cell, the relaxed fractional coordinates put every atom within 0.01 Å of its measured place."], "notes_on_the_results": {"notes": ["Relaxed ReB₂: space group P6_3/mmc, 6 atoms in the primitive cell, 9.01 Å³ per atom, 12.76 g/cm³", "Neighbours: Re has 8 B (2 at 2.22 and 6 at 2.25 Å) and 6 Re at 2.90 Å. B has 3 B at 1.82 Å and 4 Re (1 at 2.22 and 3 at 2.25 Å).", "Formation energy: −0.474 eV per atom, from hcp Re (space group P6_3/mmc) and α-rhombohedral B (space group R-3m).", "Magnetism: no moments. No lower state came from starting with parallel spins.", "Band gap (r²SCAN+D4): none, so it is a metal. The density of states at the Fermi level, averaged over about 0.1 eV, is 0.20 per eV per atom."]}, "run_times": {"this_calculation": ["r²SCAN+D4 single point, 5 runs (6 atoms): from 2 s (720 k-points, light settings) to 14 s (720 k-points, spin-polarised, light settings) on 4 vCPUs, summing to 34 s.", "r²SCAN+D4 relaxation, 2 runs (6 atoms): 12 s (2,023 k-points, 5 steps) and 18 s (845 k-points, 7 steps) on 4 vCPUs.", "r²SCAN+D4 single point with band energies (6 atoms, 1,176 k-points, bands at 304 k-points): 5 s on 4 vCPUs (AMD EPYC).", "Together these used 4.6 vCPU-minutes."]}}